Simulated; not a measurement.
{"formula": "KNa2NiO2", "space_group": "P2_1/c", "property": "band gap and magnetic moments under pressure", "method": {"name": "r²SCAN, from cells of slightly less and more volume with the shape and atoms relaxed, at 0 K", "program": "dft", "known_error": "In our tests of r²SCAN on nine mostly stiff crystals without moments, the gap's dE/d ln V was on average 1.0 eV from the measured one and its dE/dP 7 meV per GPa, though a soft crystal's error per GPa can be many times that, and those tests say nothing of a magnet's slopes."}, "notes": ["The remaining notes are on the crystal's structure and ground state.", "r²SCAN can choose the wrong magnetic order, or give one to a crystal that really has none."], "caution": "Some of these results are doubtful; see the notes after them.", "structure": {"cell": {"a": 5.752, "b": 12.409, "c": 6.253, "beta": 117.91}, "sites": [["K", "4e", 0.1227, 0.129, 0.3096], ["Na", "4e", 0.4377, 0.7465, 0.7119], ["Na", "4e", 0.4835, 0.0019, 0.7641], ["Ni", "4e", 0.0026, 0.1233, 0.7611], ["O", "4e", 0.3384, 0.6135, 0.9285], ["O", "4e", 0.3444, 0.1377, 0.9503]], "relaxed_in": "r²SCAN", "starting_structure": "a calculated one from the Materials Project"}, "values": {"gap_slope_with_pressure_meV_per_GPa": -0.6, "gap_slope_with_log_volume_eV": 0.02, "least_direct_gap_slope_with_log_volume_eV": 0.13, "log_moment_slope_with_log_volume": 0.16, "hydrostatic_bulk_modulus_GPa": 40.0}, "ground_state": {"method": "r²SCAN", "program": "dft", "energy_above_hull_meV_per_atom": 21, "band_gap_eV": 0.92, "magnetic_order": "antiferromagnetic"}, "notes_on_the_results": {"notes": ["With 2% less and more volume (steps of 0.02 in ln V), and the shape and atoms relaxed, in the same magnetic order, the pressure changes by +0.82 and −0.78 GPa, which is a bulk modulus of 40.0 GPa. Each 1% of volume changes a by 0.72%, b by 0.29% and c by 0.31%, and the angles too.", "The r²SCAN gap changes by 0 meV when squeezed and by +1 meV when stretched, so dE/d ln V is 0.02 eV and dE/dP is −0.6 meV per GPa.", "The least direct gap changes by −2 meV when squeezed and by +3 meV when stretched, so its dE/d ln V is 0.13 eV and its dE/dP is −3.4 meV per GPa.", "The integral of the spin density's size, which is 0.21 μB per atom, changes by −0.31% when squeezed and by +0.31% when stretched, so d ln m/d ln V is 0.16.", "A slope of under 1 eV in the volume is within the method's error, so even its sign is unsure.", "The remaining notes are on the crystal's structure and ground state.", "The crystal's relaxation began in space group Cmce with 24 atoms in the primitive cell, and didn't keep that symmetry.", "The pattern of the opposed spins is in doubt, since the order that was lowest in rougher runs seems to lack a change of structure by which the ground state gained.", "Without a U, the gap in r²SCAN of a compound with moments on an open d shell can be several times too narrow."]}, "run_times": {"this_property": ["r²SCAN relaxation in a fixed cell, 11 runs (48 atoms, 72 k-points, spin-polarised): from 7.9 min to 23 min (both of those: 4 steps) on 16 vCPUs, summing to 2.9 h.", "r²SCAN single point, 3 runs (24 atoms, 120 k-points, spin-polarised): 2.0 to 3.4 min each on 16 vCPUs (Intel Xeon), summing to 8.8 min.", "r²SCAN single point with band energies, 3 runs (24 atoms, 120 k-points, bands at 62 k-points, spin-polarised): 2.5 to 3.3 min each on 16 vCPUs (Intel Xeon), summing to 8.8 min.", "Together these used 52 vCPU-hours."]}}